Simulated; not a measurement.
{"material": "amorphous Hf₇₂Si₂₈ oxide", "family": "amorphous high-κ oxides", "design": {"base": "Hf", "second": "Si", "second_percent": 28, "third": null, "third_percent": 0, "fourth": null, "fourth_percent": 0, "nitrogen": 0}, "nominal_atomic_percent": {"Hf": 24.0, "O": 66.67, "Si": 9.33}, "method": "One cell of this glass, which learned potentials quenched from the melt and DFT then relaxed. One cell's values scatter about the glass's. Springs kept the hot anions from pairing. So fast a quench leaves more disorder than a real glass has, and the composition may really crystallise or unmix. VASP then calculated the cells in r²SCAN+rVV10 at one k-point, without spin. A cell counts as relaxed if no force is over 0.15 eV/Å. A learned potential proposes how the ions follow a strain or a field, and directions in which it slides are pinned. That can leave one cell's modulus a fifth too high. The moduli are Voigt's averages, an upper bound. Neighbours are counted within 1.32 times the cation's usual distance to its three nearest anions, and their means are over the cations. The mean bond length averages each kind of bond's median. The formation energy is from the elements' crystals and molecules, whose runs had their own cutoff and k-meshes, with no correction. The electrons' responses are plain r²SCAN's. The spectrum is of independent electrons on a finer mesh, with the empty bands raised by HSE06's shift. Tauc's line is fitted where α is 30,000 to 200,000 per cm, and no gap is given where it ends well below the cells' lowest transitions. The index is at 633 nm, from ε∞ in a finite field, with that spectrum's dispersion.", "check_against_measurements": {"summary": "Against measurements on dense films and bulk glasses of oxides and oxynitrides, this method's mean error, and its root-mean-square error in a change, were: density 1% low and 5% (45 cases); Young's modulus 18% low and 21% (29 cases); index 1% high and 3% (34 cases); dielectric constant κ 3% low and 37% (76 cases); Tauc gap 13% low and 23% (31 cases, and 1 with no value). Over amorphous materials of all sorts, they were 1% high and 2% for 50 bond lengths, and 1% high and 13% for 53 coordination numbers. No formation energy or thermal conductivity was compared.", "properties": {"density": {"bar": "met", "least_change_taken_as_resolved": "12%"}, "Young's modulus": {"bar": "missed, with an error in a change of 21% (23% among films), against a bar of 11% and 64% for predicting no change", "least_change_taken_as_resolved": "26%"}, "refractive index": {"bar": "missed, with an error in a change of 4.1% among films, against a bar of 3.5% and 19% for predicting no change", "least_change_taken_as_resolved": "7%"}, "dielectric constant κ": {"bar": "missed, with an error in a change of 37% (45% among films), against a bar of 15% and 90% for predicting no change", "least_change_taken_as_resolved": "57%"}, "Tauc gap": {"bar": "missed, with an error in a change of 23%, against a bar of 9% and 39% for predicting no change", "least_change_taken_as_resolved": "26%"}, "mean bond length": {"bar": "missed, with an error in a change of 2.7% among films, against a bar of 2% and 22% for predicting no change", "least_change_taken_as_resolved": "4%"}, "mean coordination number": {"bar": "missed, with an error in a change of 13% (15% among films), against a bar of 10% and 69% for predicting no change", "least_change_taken_as_resolved": "17%"}}}, "atoms_in_the_cell": {"Hf": 24, "O": 66, "Si": 9}, "density_g_per_cm3": 7.681, "youngs_modulus_gpa": 126.127, "mean_coordination": 5.697, "mean_bond_length_angstrom": 2.008, "formation_energy_ev_per_atom": -3.504, "bulk_modulus_gpa": 99.036, "shear_modulus_gpa": 48.972, "failures": [], "structure_from_the_learned_potential": {"cubic_cell_side_angstrom": 10.715, "positions_angstrom": {"Hf": [[2.719, 2.832, 4.55], [5.071, 5.033, 1.892], [4.199, 10.548, 6.093], [2.515, 3.227, 0.892], [8.227, 3.311, 6.65], [8.68, 1.09, 8.777], [10.262, 5.609, 0.923], [2.016, 5.449, 9.265], [1.896, 0.043, 0.728], [4.487, 7.983, 0.413], [4.972, 0.861, 9.684], [9.209, 5.296, 4.073], [7.228, 8.859, 9.458], [4.007, 7.417, 7.728], [10.471, 8.466, 9.766], [7.324, 2.19, 1.819], [1.953, 5.781, 2.912], [7.571, 7.733, 1.67], [4.501, 3.358, 7.366], [4.748, 0.238, 2.416], [9.218, 7.412, 6.692], [1.054, 2.478, 7.973], [7.56, 0.449, 5.092], [4.2, 7.605, 4.018]], "O": [[5.94, 3.432, 2.934], [4.893, 8.974, 2.738], [9.879, 2.433, 7.464], [4.02, 8.457, 5.846], [2.007, 4.828, 5.003], [10.612, 1.491, 9.566], [10.567, 8.128, 7.823], [6.586, 0.792, 3.161], [3.965, 9.996, 0.415], [9.062, 9.833, 9.149], [10.6, 6.132, 5.678], [3.187, 1.413, 1.667], [3.077, 3.988, 2.804], [6.834, 3.815, 0.632], [7.668, 7.459, 8.013], [8.77, 9.343, 5.677], [5.383, 2.861, 9.296], [5.09, 5.875, 3.795], [2.61, 2.723, 6.572], [2.824, 0.933, 9.58], [5.335, 8.151, 9.203], [1.439, 0.493, 7.404], [10.607, 8.985, 3.704], [1.584, 5.058, 0.812], [8.41, 5.438, 7.049], [6.984, 2.454, 5.151], [1.471, 9.599, 9.666], [9.93, 3.802, 0.206], [3.764, 0.899, 4.356], [6.474, 9.029, 0.584], [0.941, 4.574, 7.563], [8.75, 7.204, 4.575], [5.963, 10.136, 5.598], [8.693, 1.467, 0.412], [0.669, 7.245, 1.875], [2.29, 7.313, 4.065], [7.342, 4.809, 4.679], [5.998, 6.619, 1.091], [2.137, 9.581, 2.347], [9.393, 0.893, 4.354], [0.081, 9.588, 1.007], [8.729, 7.749, 0.046], [4.67, 3.58, 5.253], [0.094, 4.957, 2.887], [0.909, 2.284, 3.959], [5.74, 1.233, 0.818], [6.709, 5.367, 9.276], [8.042, 9.131, 3.041], [4.118, 4.171, 0.393], [9.646, 3.519, 5.114], [3.591, 6.653, 1.829], [3.152, 7.111, 9.749], [3.479, 9.592, 7.947], [6.709, 0.084, 9.115], [0.226, 6.466, 9.88], [2.144, 6.671, 7.16], [7.892, 1.155, 6.947], [8.612, 6.015, 2.167], [0.766, 1.815, 1.145], [4.635, 1.236, 7.527], [1.895, 3.399, 9.613], [6.37, 4.164, 7.14], [9.038, 2.871, 2.763], [7.9, 3.013, 8.946], [3.725, 4.965, 8.2], [5.607, 6.547, 6.963]], "Si": [[6.696, 3.802, 9.731], [10.161, 2.209, 0.267], [9.093, 8.763, 4.19], [1.298, 5.569, 6.29], [6.135, 3.742, 4.529], [2.262, 10.466, 8.537], [6.876, 5.823, 7.687], [0.71, 8.799, 2.325], [10.003, 2.323, 3.994]]}}, "structure_relaxed_by_dft": {"cubic_cell_side_angstrom": 10.653, "positions_angstrom": {"Hf": [[2.722, 2.75, 4.503], [5.075, 4.918, 1.766], [4.148, 10.44, 6.071], [2.463, 3.167, 0.866], [8.147, 3.332, 6.518], [8.594, 1.1, 8.662], [10.193, 5.569, 0.935], [1.987, 5.416, 9.233], [1.877, 0.019, 0.74], [4.476, 7.901, 0.463], [4.928, 0.855, 9.6], [9.209, 5.353, 4.071], [7.189, 8.811, 9.446], [3.991, 7.332, 7.727], [10.396, 8.432, 9.717], [7.23, 2.151, 1.796], [1.964, 5.701, 2.918], [7.543, 7.758, 1.738], [4.45, 3.345, 7.305], [4.675, 0.151, 2.398], [9.16, 7.444, 6.644], [1.002, 2.452, 7.887], [7.416, 0.551, 5.039], [4.321, 7.406, 4.118]], "O": [[5.931, 3.417, 2.879], [4.922, 8.809, 2.829], [9.795, 2.328, 7.288], [3.96, 8.382, 5.849], [1.973, 4.771, 4.967], [10.515, 1.519, 9.468], [10.535, 8.083, 7.787], [6.475, 0.772, 3.132], [3.933, 9.897, 0.452], [9.009, 9.787, 9.068], [10.548, 6.155, 5.616], [3.149, 1.387, 1.679], [3.08, 3.916, 2.759], [6.771, 3.811, 0.595], [7.619, 7.458, 7.964], [8.717, 9.369, 5.714], [5.379, 2.838, 9.194], [5.184, 5.564, 3.862], [2.572, 2.697, 6.525], [2.793, 0.925, 9.563], [5.324, 8.024, 9.206], [1.467, 0.462, 7.336], [10.624, 8.99, 3.772], [1.58, 5.026, 0.812], [8.38, 5.451, 6.994], [6.883, 2.554, 5.04], [1.454, 9.539, 9.626], [9.851, 3.788, 0.19], [3.738, 0.835, 4.326], [6.413, 9.011, 0.64], [0.895, 4.547, 7.509], [8.693, 7.279, 4.522], [5.931, 10.041, 5.612], [8.57, 1.445, 0.324], [0.694, 7.184, 1.962], [2.416, 7.204, 4.098], [7.39, 4.829, 4.678], [6.016, 6.58, 1.134], [2.194, 9.508, 2.371], [9.31, 0.882, 4.404], [0.1, 9.509, 1.055], [8.663, 7.748, 0.082], [4.595, 3.529, 5.226], [0.096, 4.872, 2.855], [0.919, 2.205, 3.894], [5.656, 1.221, 0.803], [6.633, 5.378, 9.191], [8.069, 9.233, 3.025], [4.059, 4.122, 0.303], [9.615, 3.517, 5.006], [3.657, 6.524, 1.909], [3.119, 7.054, 9.765], [3.516, 9.521, 7.986], [6.653, 0.07, 9.048], [0.225, 6.443, 9.85], [2.114, 6.645, 7.136], [7.677, 1.255, 6.895], [8.58, 6.02, 2.176], [0.73, 1.779, 1.105], [4.56, 1.224, 7.477], [1.876, 3.372, 9.522], [6.299, 4.203, 7.048], [9.025, 2.707, 2.636], [7.899, 3.064, 8.848], [3.73, 5.012, 8.125], [5.6, 6.583, 6.822]], "Si": [[6.672, 3.807, 9.624], [10.042, 2.189, 0.255], [9.081, 8.858, 4.212], [1.282, 5.546, 6.246], [6.001, 3.981, 4.443], [2.258, 10.393, 8.501], [6.84, 5.83, 7.601], [0.754, 8.746, 2.383], [9.951, 2.277, 3.935]]}}, "run_times": ["melt and quench on the learned potential PET-MAD-S 1.6, 6 runs (99 to 102 atoms): 7,144 to 7,754 s each on 4 vCPUs (AMD EPYC).", "r²SCAN+rVV10 relaxation in VASP, 6 runs (99 to 102 atoms): 292 to 1,944 s each on 16 vCPUs (AMD EPYC, Intel Xeon).", "r²SCAN response to a field in VASP, 4 runs (99 to 102 atoms): 719 to 2,173 s each on 16 vCPUs (AMD EPYC, Intel Xeon).", "r²SCAN+rVV10 force constants in VASP, 4 runs (99 to 102 atoms): 537 to 829 s each on 16 vCPUs (AMD EPYC, Intel Xeon).", "r²SCAN+rVV10 elastic constants in VASP, 6 runs (99 to 102 atoms): 877 to 1,887 s each on 16 vCPUs (AMD EPYC, Intel Xeon).", "HSE06 levels in VASP, 4 runs (99 to 102 atoms): 152 to 335 s each on 16 vCPUs (AMD EPYC, Intel Xeon).", "r²SCAN optical spectrum in VASP, 4 runs (99 to 102 atoms): 516 to 755 s each on 16 vCPUs (AMD EPYC, Intel Xeon).", "r²SCAN response to a field in VASP (again, by damped steps, as the Born charges had missed their sum rule) (102 atoms): 1,377 s on 16 vCPUs (Intel Xeon)."]}